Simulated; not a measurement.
{"formula": "V2NiRh", "space_group": "P4/mmm", "property": "orbital make-up of the electronic states", "method": {"name": "r²SCAN, with Löwdin's projections of the states", "program": "our DFT code", "known_error": "In our tests on 61 crystals, our DFT code and VASP agreed within 0.05 eV on a centre and 1 point on a share nine times in ten, but another choice of orbitals often changes a share by 10 to 60% of itself, and typically moves a centre by 0.1 eV, or by 0.3 for an early metal's d and 0.7 for a metal's p."}, "notes": ["Our DFT code projects the states on free atoms' orbitals, made orthogonal by Löwdin's method, and our own script averages over energy, so counts and shares are approximate.", "A shell's centre is the mean energy of the middle 80% of its filled states, over all its element's atoms, and its marks are the means around their 10% and 90% points. Its count includes its share of the bonds, so a formally empty shell has one too.", "Energies are from the Fermi level, and states are counted down to −12 eV, or −17 for V 3d. A shell may have gaps between its marks, so its centre is a mean and needn't be a level. Weight in a distant band can pull a mark far out, and the centre too.", "Densities of states are of both spins, and are converged to about 5%, except beside narrow peaks and in dips. Those at the Fermi level are averaged over about 0.1 eV, so beside a steep edge they take in its tail.", "The rest of the states lies in shells that aren't named, such as most elements' outer s, or in no orbital, as between the atoms. Most metals' empty p shells aren't projected on, so their neighbours' counts and shares take in part of that weight."], "structure": {"cell": {"a": 3.676, "c": 3.699}, "sites": [["V", "2e", 0, 0.5, 0.5], ["Ni", "1a", 0, 0, 0], ["Rh", "1c", 0.5, 0.5, 0]], "relaxed_in": "r²SCAN", "starting_structure": "a calculated one from the Alexandria database"}, "values": {"filled_shells": {"V 3d": {"electrons_per_atom": 3.9, "centre_eV": -1.88, "lower_mark_eV": -4.4, "upper_mark_eV": -0.3}, "Ni 3d": {"electrons_per_atom": 8.8, "centre_eV": -2.25, "lower_mark_eV": -4.0, "upper_mark_eV": -1.0}, "Rh 4d": {"electrons_per_atom": 8.3, "centre_eV": -3.49, "lower_mark_eV": -4.9, "upper_mark_eV": -1.3}}, "states_at_the_fermi_level_per_eV_per_atom": 0.9, "mean_states_per_eV_per_atom_in_ranges_from_the_fermi_level": {"−1.5 to 0 eV": 1.24, "−0.3 to 0 eV": 0.97, "0 to 0.3 eV": 0.79, "0 to 1.5 eV": 1.03}, "shares_at_the_fermi_level_percent": {"V 3d": 67, "Ni 3d": 13, "Rh 4d": 9, "the rest": 10}, "states_at_the_fermi_level_per_eV_per_atom_of_its_element": {"V 3d": 1.22, "Ni 3d": 0.48, "Rh 4d": 0.34}}, "ground_state": {"method": "r²SCAN", "program": "our DFT code", "energy_above_hull_meV_per_atom": 36, "magnetic_order": "none"}, "notes_on_the_results": {"notes": ["Within 1.5 eV of the Fermi level the density of states, per eV and atom and averaged over about 0.1 eV, is highest (1.56) at −0.80 eV. It stays above half of that from −2.83 to +0.18 eV, which reaches beyond those 1.5 eV. Within 1.5 eV of the Fermi level it is lowest (0.70) at +0.70 eV."]}, "run_times": {"this_property": ["Our DFT code, r²SCAN single point with density of states (4 atoms, 10×10×10 k-mesh, 18×18×18 k-mesh for the density of states): 46 s on 4 vCPUs (Intel Xeon)."]}}